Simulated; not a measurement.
{"formula": "Rb2CeSnS4", "space_group": "P2/m", "property": "effective masses", "method": {"name": "r²SCAN+rVV10 without spin–orbit coupling or phonons, as the bare bands' conductivity masses, averaged over each edge's carriers at 300 K", "program": "The DFT code and BoltzTraP2 26.3.1"}, "notes": ["A carrier's mass is the harmonic mean over directions.", "The distance to the next band is the least at one k-point, among the states within 0.1 eV of the edge.", "Spin–orbit coupling on its heavy atoms can change the masses markedly.", "Values are capped at 50 mₑ. A heavier mass is only rough, and the interpolation's noise can make it far too light.", "Coordinates of k are in the reciprocal axes of the conventional cell.", "The remaining notes are on the crystal's structure and ground state.", "r²SCAN leaves the 4f electron of trivalent Ce at the Fermi level, which can make an insulator a metal. A partly filled 4f shell has several states in r²SCAN, and a calculation can end in one that is up to 0.1 eV per atom above the lowest.", "The ground state's two gaps alone don't show whether spin–orbit coupling has inverted the bands.", "With spin–orbit coupling a gap in r²SCAN+rVV10 is usually too narrow, unless the bands are inverted, so it needn't be nearer the real one than the gap without."], "caution": "Some of these results are doubtful; see the notes after them.", "values": {"electron_mass_mₑ": 16, "electron_masses_by_direction_mₑ": {"along b": 5.5, "at 8° from [101]": "over 50", "at 4° from [10−1]": "over 50"}, "electron_density_of_states_mass_mₑ": 25, "effective_density_of_conduction_states_at_300_K_per_cm3": 3.1e+21, "conduction_bottom_at": "zone-boundary point k = (0, 0.5, 0.5)", "distance_to_the_next_conduction_band_eV": 0.0, "hole_mass_mₑ": 1.2, "hole_masses_by_direction_mₑ": {"at 4° from a": 0.53, "along b": 2.4, "at 4° from the normal to the ab plane": 6.8}, "hole_density_of_states_mass_mₑ": 2.1, "effective_density_of_valence_states_at_300_K_per_cm3": 7.8e+19, "valence_top_at": "zone-boundary point k = (0.5, 0, 0)", "distance_to_the_next_valence_band_eV": 1.38}, "structure": {"cell": {"a": 7.29, "b": 4.16, "c": 7.836, "beta": 107.29}, "sites": [["Rb", "1a", 0, 0, 0], ["Rb", "1e", 0.5, 0.5, 0], ["Ce", "1f", 0, 0.5, 0.5], ["Sn", "1g", 0.5, 0, 0.5], ["S", "2m", 0.2222, 0, 0.6938], ["S", "2n", 0.2516, 0.5, 0.3057]], "relaxed_in": "r²SCAN+rVV10", "starting_structure": "a calculated one from the Alexandria database"}, "ground_state": {"method": "r²SCAN+rVV10", "program": "dft", "energy_above_hull_meV_per_atom": 63, "magnetic_order": "none"}, "notes_on_the_results": {"notes": ["Electrons, whose edge lies at the zone-boundary point k = (0, 0.5, 0.5): 5.53 mₑ along b, 340 at 8° from [101] and 1400 at 4° from [10−1], with a harmonic mean of 16.3. Their density-of-states mass, with all bands and valleys, is 24.9 mₑ. At the edge's own wavevector, the next band lies 0.01 eV higher. Among the states within 0.1 eV of the edge, that vertical distance falls to zero.", "HSE06 puts the valence top at zone-boundary point k = (0, 0.5, 0.5), so the holes' masses may differ from these.", "The gap of these bands, 0.28 eV, is well under HSE06's with spin–orbit coupling, 0.82, so their edges may be other states than the real ones, or have other shapes.", "The conduction band may be cerium's 4f, which r²SCAN misplaces.", "The remaining notes are on the crystal's structure and ground state.", "In r²SCAN+rVV10, a gap as narrow as this crystal's is often half the real one, or less.", "Its Ce comes out tetravalent, with no moment, which is doubtful in a compound without N, O, F or Cl: in our tests Ce was trivalent in all 30 such compounds that had a gap and a measured structure, though most of their formulas ask for that. So the real crystal, if it exists, may have moments on Ce, and then a narrower gap or none, whatever the method's usual error."], "on_the_method": {"known_error": "We have no test on bands as narrow as its electrons', whose masses depend strongly on the functional, and whose real carriers often hop as small polarons."}}, "run_times": {"this_property": ["r²SCAN+rVV10 single point with band energies, 5 runs (8 atoms, 96 k-points): from 4 s (bands at 74 k-points) to 18 s (bands at 289 k-points) on 16 vCPUs, summing to 45 s.", "r²SCAN+rVV10 single point with band energies (8 atoms, 96 k-points, bands at 1 k-point): 13 s on 4 vCPUs (Intel Xeon).", "BoltzTraP2, band interpolation and Boltzmann transport (8 atoms, 7 bands, 589 irreducible k-points): 8 s on 4 vCPUs (AMD EPYC).", "Together these used 13 vCPU-minutes."]}}